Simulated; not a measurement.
{"formula": "Ti6ZnGe3", "space_group": "Cmcm", "property": "relaxed structure and formation energy", "method": {"name": "r²SCAN", "program": "dft", "known_error": "On alloys and other crystals with few anions or none in our tests, it missed measured formation enthalpies by 0.05 eV per atom and volumes by 1.5% on average. Its competing phases and elements may have used any of our builds. Put on one zero, their energies agreed within 0.13 meV per atom in nine of ten, but about one magnetic run in fifty ended in another state."}, "notes": ["A learned potential took the relaxation's first steps, and DFT finished it. No distortion of lower symmetry was looked for, except any that an order of spins or orbitals brings, so the crystal may be unstable against one.", "The hull is built from a list of measured and predicted phases of these elements, in the same method. Most of those were relaxed by a learned potential and then loosely by DFT, which in a few left the potential's cell as it was.", "In our tests the cohesive energies of 22 transition metals missed by 0.4 eV per atom on average, and a compound carries its elements' errors in proportion.", "The states at the Fermi level are averaged over about 0.1 eV.", "A label such as Ti1 counts that element's sites, in the structure's order.", "The formation energy is relative to ω-Ti (lower in r²SCAN than its usual form), hcp Zn and diamond Ge.", "Our list of phases has no other structure of this formula, so none was compared.", "r²SCAN can give a metal moments that are too large, or that the real one lacks, and can choose the wrong order."], "values": {"formation_energy_eV_per_atom": -0.571, "energy_above_hull_meV_per_atom": 82, "cohesive_energy_eV_per_atom": 4.69, "band_gap_eV": 0.0, "states_at_fermi_level_per_eV_per_atom": 0.5, "unenhanced_sommerfeld_coefficient_mJ_per_K2_per_mol_of_atoms": 1.19, "density_g_per_cm3": 5.88, "volume_Å3_per_atom": 16.11, "magnetic_order": "antiferromagnetic", "kind_of_order_is_decided_in_this_method": true, "net_moment_μB_per_formula_unit": 0.0, "dimensions_of_bonding": 3, "is_polar": false, "nearest_neighbours_Å": {"Zn–Ge": 2.46, "Ge–Ge": 2.55, "Ti–Ge": 2.57, "Ti–Zn": 2.58}, "neighbours": {"Ti1": "4 Ge (2 at 2.57 and 2 at 2.70 Å), 2 Zn at 2.72 Å and 7 Ti at 3.04 to 3.46 Å", "Ti2": "1 Zn at 2.58 Å, 5 Ge (1 at 2.61, 2 at 2.69 and 2 at 2.70 Å) and 5 Ti (2 at 3.07, 2 at 3.09 and 1 at 3.26 Å)", "Ti3": "3 Ge (2 at 2.66 and 1 at 2.69 Å), 1 Zn at 2.70 Å and 10 Ti at 3.04 to 3.46 Å", "Zn": "1 Ge at 2.46 Å and 8 Ti (2 at 2.58, 2 at 2.70 and 4 at 2.72 Å)", "Ge1": "1 Zn at 2.46 Å and 8 Ti (2 at 2.61, 2 at 2.69 and 4 at 2.70 Å)", "Ge2": "1 Ge at 2.55 Å and 8 Ti at 2.57 to 2.70 Å"}, "lowest_mixture_of_other_formulas": [{"formula": "Ti5Ge3", "space_group": "P6_3/mcm", "share_of_atoms": 0.8, "formation_energy_eV_per_atom": -0.75, "structure_is_from": "the Materials Project"}, {"formula": "TiZn", "space_group": "P4/mmm", "share_of_atoms": 0.2, "formation_energy_eV_per_atom": -0.263, "structure_is_by_analogy": true}], "energy_above_that_mixture_meV_per_atom": 82}, "structure": {"cell": {"a": 9.725, "b": 9.583, "c": 6.912}, "sites": [["Ti", "8e", 0.1741, 0, 0], ["Ti", "8f", 0, 0.33, 0.0008], ["Ti", "8g", 0.2488, 0.2497, 0.25], ["Zn", "4c", 0, 0.8695, 0.25], ["Ge", "4c", 0, 0.1259, 0.25], ["Ge", "8g", 0.1309, 0.5005, 0.25]], "relaxed_in": "r²SCAN", "before_relaxation": {"source": "a calculated one from the Alexandria database", "space_group": "Cmcm", "cell": {"a": 9.76, "b": 9.647, "c": 6.896}, "sites": [["Ti", "8e", 0.1739, 0, 0], ["Ti", "8f", 0, 0.3306, 0.0018], ["Ti", "8g", 0.2483, 0.2501, 0.25], ["Zn", "4c", 0, 0.8683, 0.25], ["Ge", "4c", 0, 0.1272, 0.25], ["Ge", "8g", 0.1317, 0.5011, 0.25]]}}, "run_times": {"relaxation_and_ground_state": ["The learned potential PET-MAD, first guess at the structure, which DFT may not use (20 atoms): 8 s on 4 vCPUs (AMD EPYC).", "r²SCAN single point, 2 runs (20 atoms): 15 s (128 k-points, light settings) and 24 s (32 k-points, spin-polarised) on 4 vCPUs (AMD EPYC).", "r²SCAN single point, 44 runs (spin-polarised): from 16 s to 5.6 min (both of those: 20 atoms, 128 k-points, light settings) on 16 vCPUs, summing to 45 min.", "r²SCAN relaxation, 2 runs (20 atoms, 128 k-points, spin-polarised): 70 s (5 steps) and 87 s (4 steps) on 16 vCPUs (Intel Xeon).", "r²SCAN single point with band energies (20 atoms, 288 k-points, bands at 139 k-points, spin-polarised): 2.5 min on 16 vCPUs (Intel Xeon).", "Together these used 13 vCPU-hours."]}}